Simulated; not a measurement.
{"formula": "Ta2Al", "space_group": "P4_2/mnm", "property": "relaxed structure and ground state", "method": {"name": "OFR2", "program": "VASP 6.6.1", "in_general": "The crystal is relaxed with density functional theory in VASP, a plane-wave PAW code, using OFR2, a meta-GGA functional that takes the density's Laplacian in place of the orbitals' kinetic energy, with spin. DFT starts from a learned potential's guess (PET-MAD or PET-OMat) where that lies near the starting structure, and from the starting structure too where the guess goes far. A few collinear magnetic orders are tried wherever a moment survives, and the relaxation keeps the starting symmetry unless such an order lowers it. All this is at 0 K, for perfectly ordered crystals, without zero-point energy, spin–orbit coupling, a Hubbard U or long-range dispersion forces. VASP gives the energies, forces and stresses, and our own optimiser moves the atoms and the cell, with the stress corrected for the finite cutoff. In our tests 14 of 17 magnets with up to four atoms gave a result, for 4 to 38 core-hours each, and most larger ones hadn't after three hours on 16 CPUs. Its stress missed its energy's slope by enough to move the volumes of elemental H, Mn and Fe by 4 to 5%, and its forces on Zr were noisy by up to 0.08 eV/Å. Two elements that it doesn't take here converged in it to energies that seem too low by over 0.1 eV per atom, and a compound could do the same.", "caveats": ["In our tests this functional took one or more elements, which it isn't run on, to energies that seem too low by over 0.1 eV per atom. A compound could do the same."]}, "structure": {"cell": {"a": 9.853, "c": 5.164}, "sites": [["Ta", "4f", 0.3977, 0.3977, 0], ["Ta", "8i", 0.1292, 0.4643, 0], ["Ta", "8j", 0.1816, 0.1816, 0.2517], ["Al", "2a", 0, 0, 0], ["Al", "8i", 0.0665, 0.7378, 0]], "relaxed_in": "OFR2", "starting_structure": "a calculated one from the Materials Project", "before_relaxation": {"space_group": "P4_2/mnm", "cell": {"a": 9.905, "c": 5.195}, "sites": [["Ta", "4f", 0.398, 0.398, 0], ["Ta", "8i", 0.1292, 0.4642, 0], ["Ta", "8j", 0.1814, 0.1814, 0.2518], ["Al", "2a", 0, 0, 0], ["Al", "8i", 0.0664, 0.7376, 0]]}}, "values": {"volume_Å3_per_atom": 16.71, "density_g_per_cm3": 12.88, "formation_energy_eV_per_atom": -0.271, "band_gap_eV": 0.0, "magnetic_order": "none"}, "notes_on_the_results": {"notes": ["Relaxed Ta₂Al: space group P4_2/mnm, 30 atoms in the primitive cell, 16.71 Å³ per atom, 12.88 g/cm³", "Neighbours: Ta1 has 9 Ta at 2.73 to 3.28 Å and 6 Al (2 at 2.95 and 4 at 3.05 Å). Ta2 has 10 Ta (2 at 2.64 to 2.73 and 8 at 3.12 to 3.19 Å) and 4 Al (1 at 2.76, 1 at 2.77 and 2 at 2.81 Å). Ta3 has 9 Ta (2 at 2.56 to 2.60 and 7 at 3.12 to 3.28 Å) and 5 Al (1 at 2.84, 2 at 2.85 and 2 at 2.88 Å). Al1 has 4 Al at 2.67 Å and 8 Ta (4 at 2.84 and 4 at 2.95 Å) [icosahedron]. Al2 has 2 Al at 2.67 and 2.73 Å and 10 Ta at 2.76 to 3.05 Å [icosahedron].", "Formation energy: −0.271 eV per atom, from bcc Ta (space group Im-3m) and fcc Al (space group Fm-3m).", "Magnetism: no moments. No lower state came from starting with parallel spins.", "Band gap (OFR2): none, so it is a metal. The density of states at the Fermi level, averaged over about 0.1 eV, is 0.56 per eV per atom."]}, "run_times": {"this_calculation": ["The learned potential PET-MAD, first guess at the structure, which DFT may not use (30 atoms): 12 s on 4 vCPUs (Intel Xeon).", "VASP, OFR2 single point (30 atoms, 12 k-points, spin-polarised, light settings): 19 min on 4 vCPUs (AMD EPYC).", "VASP, OFR2 single point, 3 runs (30 atoms): from 7.8 min (54 k-points, spin-polarised, light settings) to 44 min (90 k-points) on 16 vCPUs (AMD EPYC), summing to 74 min.", "The learned potential PET-OMat, finite-difference Hessian to precondition DFT's relaxation (30 atoms): 15 s on 4 vCPUs (AMD EPYC).", "VASP, OFR2 relaxation (30 atoms, 54 k-points, 5 steps): 27 min on 16 vCPUs (AMD EPYC).", "VASP, OFR2 single point with band energies (30 atoms, 90 k-points, bands at 54 k-points): 42 min on 16 vCPUs (Intel Xeon).", "Together these used 39 vCPU-hours."]}}